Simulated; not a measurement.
{"formula": "Bi3AuO6", "space_group": "P2/m", "property": "Mössbauer parameters", "of": {"nucleus": "197Au"}, "method": {"name": "r²SCAN", "program": "dft", "known_error": "Those of linear gold(I) were 11 to 38% too small, and those of square-planar gold(III) up to 1.9 mm/s off, most of all where the measured one is near zero."}, "notes": ["Spin–orbit coupling is left out, which can move the gradients at and beside Bi and Au. In our tests it moved some heavy elements' by next to nothing, and Bi's in Bi₂Se₃ by over half.", "The remaining notes are on the crystal's structure and ground state.", "In our tests on compounds of Rh, Ir, Pd, Pt or Au with oxygen or a halogen, the gap in r²SCAN was typically 30 to 50% narrower than HSE06's, which may itself be too wide."], "structure": {"cell": {"a": 3.981, "b": 5.66, "c": 6.98, "beta": 100.2}, "sites": [["Bi", "1a", 0, 0, 0], ["Bi", "2n", 0.3904, 0.5, 0.7389], ["Au", "1c", 0, 0, 0.5], ["O", "2j", 0.5, 0.2674, 0], ["O", "4o", 0.0679, 0.2424, 0.3016]], "relaxed_in": "r²SCAN", "starting_structure": "a calculated one, made by putting other elements into a structure from the Materials Project or the Crystallography Open Database and relaxing it with the learned potential PET-OMat"}, "values": {"sites": {"Au": {"isomer_shift_mm_per_s": null, "quadrupole_splitting_mm_per_s": 2.01, "Vzz_1e21_V_per_m2": 18.6, "asymmetry": 0.3, "Vzz_axis": "at 90° to its shortest bond (to O)"}}}, "ground_state": {"method": "r²SCAN", "program": "dft", "energy_above_hull_meV_per_atom": 24, "magnetic_order": "none"}, "notes_on_the_results": {"notes": ["The parameters are for atoms at rest. Velocities are for the γ ray of 77.3 keV. The splitting has the sign of eQVzz, for the ground level's tabulated quadrupole moment Q of +547 mb (Stone, IAEA, INDC(NDS)-0833, 2021).", "At Au the isomer shift comes out as +1.55 mm/s.", "By Löwdin's projections in the DFT code, Au's d orbitals hold 9.02 electrons, and dxy + dx²−y² − (dxz + dyz)/2 − dz² is −0.67, with z along the axis of Vzz. These counts move charge from anions to cations, so they compare only between sites with like neighbours, and to about 0.03 electron. A positive imbalance makes Vzz more positive, but uneven p orbitals, which aren't counted, often outweigh it.", "The isomer shift is against a source in Pt, from the density at the nucleus by a straight line that is fitted to the measured shifts of 12 sites. It misses those by nearly a fifth of their range, so the shift isn't given as a value.", "The remaining notes are on the crystal's structure and ground state.", "The crystal's relaxation began in space group P-1 with 10 atoms in the primitive cell, and ended within 0.03 Å of the higher symmetry of space group P2/m."]}, "run_times": {"this_property": ["r²SCAN single point with electric field gradients (10 atoms, 288 k-points): 56 s on 4 vCPUs (Intel Xeon).", "r²SCAN single point (10 atoms, 288 k-points): 10 s on 16 vCPUs (AMD EPYC).", "Together these used 6.4 vCPU-minutes."]}}